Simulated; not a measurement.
{"formula": "Ge2TaNbS4", "space_group": "P-6m2", "property": "relaxed structure and formation energy", "method": {"name": "r²SCAN", "program": "dft", "known_error": "On compounds other than oxides and halides in our tests, it missed measured formation enthalpies by 0.06 eV per atom and volumes by 1.6% on average. Its competing phases and elements may have used any of our builds. Put on one zero, their energies agreed within 0.13 meV per atom in nine of ten, but about one magnetic run in fifty ended in another state."}, "notes": ["A learned potential took the relaxation's first steps, and DFT finished it. No distortion of lower symmetry was looked for, except any that an order of spins or orbitals brings, so the crystal may be unstable against one.", "The values with spin–orbit coupling rest on a further run, with no atom moved. All the others leave it out.", "The hull is built from a list of measured and predicted phases of these elements, in the same method. Most of those were relaxed by a learned potential and then loosely by DFT, which in a few left the potential's cell as it was.", "In our tests the cohesive energies of 22 transition metals missed by 0.4 eV per atom on average, and a compound carries its elements' errors in proportion.", "The states at the Fermi level are averaged over about 0.1 eV.", "A label such as S1 counts that element's sites, in the structure's order.", "Our list of phases has no other structure of this formula, so none was compared."], "structure": {"cell": {"a": 3.278, "c": 16.843}, "sites": [["Ge", "2g", 0, 0, 0.2528], ["Ta", "1c", "1/3", "2/3", 0], ["Nb", "1f", "2/3", "1/3", 0.5], ["S", "2g", 0, 0, 0.0931], ["S", "2g", 0, 0, 0.4064]], "relaxed_in": "r²SCAN", "before_relaxation": {"source": "a calculated one from the Open Quantum Materials Database", "space_group": "P-6m2", "cell": {"a": 3.281, "c": 16.919}, "sites": [["Ge", "2g", 0, 0, 0.2517], ["Ta", "1c", "1/3", "2/3", 0], ["Nb", "1f", "2/3", "1/3", 0.5], ["S", "2g", 0, 0, 0.0934], ["S", "2g", 0, 0, 0.4059]]}}, "values": {"formation_energy_eV_per_atom": -0.787, "energy_above_hull_meV_per_atom": 132, "cohesive_energy_eV_per_atom": 5.03, "band_gap_eV": 0.0, "states_at_fermi_level_per_eV_per_atom": 0.29, "unenhanced_sommerfeld_coefficient_mJ_per_K2_per_mol_of_atoms": 0.68, "density_g_per_cm3": 5.8, "volume_Å3_per_atom": 19.59, "magnetic_order": "none", "formation_energy_with_spin_orbit_eV_per_atom": -0.785, "band_gap_with_spin_orbit_eV": 0.0, "states_at_fermi_level_with_spin_orbit_per_eV_per_atom": 0.28, "dimensions_of_bonding": 3, "is_polar": false, "nearest_neighbours_Å": {"Nb–S": 2.46, "Ta–S": 2.46, "Ge–S": 2.59}, "neighbours": {"Ge": "2 S at 2.59 and 2.69 Å (180° apart)", "Ta": "6 S at 2.46 Å and 6 Ta at 3.28 Å [TaS₆ trigonal prism]", "Nb": "6 S at 2.46 Å and 6 Nb at 3.28 Å [NbS₆ trigonal prism]", "S1": "3 Ta at 2.46 Å and 1 Ge at 2.69 Å", "S2": "3 Nb at 2.46 Å and 1 Ge at 2.59 Å"}, "shortest_distances_of_other_pairs_Å": {"Ge–Ge": 3.28}, "lowest_mixture_of_other_formulas": [{"formula": "GeNb3S6", "space_group": "P6_3/mcm", "share_of_atoms": 0.417, "formation_energy_eV_per_atom": -1.124, "structure_is_from": "the Materials Project"}, {"formula": "GeTa3S6", "space_group": "P6_3/mcm", "share_of_atoms": 0.417, "formation_energy_eV_per_atom": -1.08, "structure_is_by_analogy": true}, {"formula": "Ge", "share_of_atoms": 0.167}], "energy_above_that_mixture_meV_per_atom": 132}, "notes_on_the_results": {"notes": ["Through its 6 S, Ta shares edges with 6 Ta. Through its 6 S, Nb shares edges with 6 Nb. That count leaves out Ge.", "The formation energy is relative to diamond Ge, bcc Ta, bcc Nb and orthorhombic S₈.", "No lower state came from starting with parallel or opposed spins."]}, "run_times": {"relaxation_and_ground_state": ["The learned potential PET-MAD, first guess at the structure, which DFT may not use (8 atoms): 12 s on 4 vCPUs (Intel Xeon).", "r²SCAN single point, 9 runs (8 atoms): from 8 s (363 k-points, light settings) to 28 s (363 k-points, spin-polarised, light settings) on 4 vCPUs (Intel Xeon), summing to 2.8 min.", "r²SCAN single point, 3 runs (16 atoms, spin-polarised, light settings): from 15 s (242 k-points) to 54 s (288 k-points) on 16 vCPUs (Intel Xeon), summing to 1.7 min.", "r²SCAN relaxation (8 atoms, 363 k-points, 6 steps): 36 s on 4 vCPUs (Intel Xeon).", "r²SCAN relaxation (8 atoms, 675 k-points, 5 steps): 11 s on 16 vCPUs (Intel Xeon).", "r²SCAN single point with band energies (8 atoms, 432 k-points, bands at 138 k-points): 41 s on 4 vCPUs (Intel Xeon).", "r²SCAN single point with density of states (8 atoms, 162 k-points, 1,296-point k-mesh for the density of states): 30 s on 4 vCPUs (Intel Xeon).", "r²SCAN+SOC single point with density of states (8 atoms, 162 k-points, 1,296-point k-mesh for the density of states): 17 s on 16 vCPUs (Intel Xeon).", "Together these used 53 vCPU-minutes."]}}